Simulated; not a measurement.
{"material": "amorphous SiO₂/largely crystalline HfO₂ with an oxide layer of Li, at 3.6×10¹⁴ cations/cm²", "family": "thinner and thicker dipole layers between amorphous silica and largely crystalline hafnia", "design": {"dopant": "Li", "codopant": null, "share": 50, "cations": 4}, "added_cations_1e14_per_cm2": {"Li": 3.63}, "method": "Learned potentials made this structure. NEP89 quenched the two films, and PET-MAD relaxed them, and then, with every mass set to 25 u, melted the middle of the stack at 5000 K, held it at 3200 K for 4.5 ps, cooled it to 1400 K in 9 ps and then to 100 K, and relaxed it. r²SCAN at 500 eV (PAW, Γ point, dipole correction) then relaxed it for up to 12 steps, towards 0.12 eV/Å. Atoms tagged 0 stayed where the potentials put them, and those tagged 2 moved as one body. The undoped stacks' and crystalline oxides' values were calculated beforehand in the DFT code, with the same PAW files. A threshold shift is the vacuum step of a blank, which is the same stack with a layer of HfO₂, less this stack's. The blank's layer has as many cations as this one. What HSE06 adds to the blank is taken from a blank with eight. No cell was tested for whether bonds still join the silica to the hafnia.", "check_against_measurements": "At this dose the method failed its check. With La, Al and Y, mean shifts from the blank were 0.165 V off, where predicting no shift gives 0.166, though the three came out in the measured order. From the stack with no layer, which wasn't the check's zero, they were 0.05 V off. The measured values were interpolated or scaled from other doses, and the other elements and quantities are unchecked at this one. No measured shift was compared for Li.", "limits": "There is no silicon channel, gate metal or fixed charge, and the layer was put at the interface by hand. The potentials have no explicit long-range electrostatics. PET-MAD's energies favour large dipoles more than r²SCAN's do, so it probably exaggerates differences between layers. The slab's free faces can set its gap. The melt's height is fixed by an assumed volume for each oxide, which the added thickness mostly repeats.", "note": "This is one small glass. Its step scatters from glass to glass by 0.6 to 1.2 V, depending on the layer, so only the mean of many is a prediction. A state's shares are as the DFT code divides it among the atoms, and another division would give other shares.", "zero_of_the_shifts": "The blank only adds HfO₂ to HfO₂, which should shift nothing, yet its vacuum step lies 0.21 ± 0.05 V from that of the stack with no layer, for an unknown cause. So the zero of these shifts is unsure by about that much, and those from the blank were mostly more negative than the measured ones.", "threshold_shift_of_all_cells_V": {"mean": -0.721, "standard_error": 0.085, "cells": 127, "mean_from_the_stack_with_no_layer": -0.509}, "r2SCAN": {"vacuum_step_hafnia_less_silica_eV": 0.17, "slab_gap_eV": 3.729, "highest_filled_state_shares": {"O": 0.96, "Si": 0.0, "Hf": 0.04, "Li": 0.0}, "lowest_empty_state_shares": {"O": 0.37, "Si": 0.01, "Hf": 0.62, "Li": 0.0}, "threshold_shift_V": -1.483, "largest_force_left_eV_per_angstrom": 0.237, "dopants": {"Li": {"effective_coordination_number": 2.75, "oxygen_bond_angstrom": 1.92, "share_of_its_oxygens_on_Si": 0.92, "share_of_its_oxygens_on_Hf": 0.42}}, "Si_O_Si_bridges": 42, "oxygens_on_one_Si": 12, "O_O_bonds": 0}, "structure_from_the_learned_potentials": {"cell_angstrom": [10.5, 10.5, 27.0], "elements": "O Si O Si O O O Si Si Si Si O O O O O O O Si O O O O O O O O Si Si O O O Si Si Si Si O O O O O Si O Si Si O O Si O O O Si Si Si O O Si O O O O O O O O O O Si Si O O Si O O O O Hf O Hf O Hf O O O O O O O Hf O O O O Hf O Hf Hf Hf Hf Hf O O O O O O O O Hf Hf O O O O O O O O Hf Hf O O Hf O Hf O O Hf O Hf O Hf O O Hf O Hf O Hf Hf O Hf O O Li Li O O Li Li", "tags": "111000110111011110001100110111010010110011110001111000000001000001000001122112111111121221121221221122221211112111222112122222222112112122121122111111", "positions_angstrom": [[9.914, 3.027, 10.737], [3.961, 1.841, 12.327], [7.168, 2.062, 10.409], [8.991, 2.382, 6.426], [5.299, 9.043, 7.325], [9.316, 6.219, 5.34], [0.026, 2.116, 13.693], [5.307, 9.839, 13.014], [4.609, 7.704, 7.908], [0.094, 5.974, 13.539], [6.848, 1.404, 11.888], [1.451, 0.145, 10.294], [9.418, 9.768, 7.688], [8.086, 1.376, 12.932], [6.879, 5.407, 9.495], [9.798, 10.314, 14.626], [4.31, 5.162, 9.699], [3.86, 3.095, 8.214], [1.38, 1.75, 6.785], [6.755, 5.609, 5.333], [10.003, 5.089, 14.834], [4.949, 7.615, 9.486], [10.026, 8.776, 5.339], [5.055, 3.831, 6.074], [5.991, 6.334, 11.504], [9.174, 0.658, 9.687], [8.08, 2.36, 7.78], [5.528, 6.167, 9.968], [9.614, 4.437, 11.328], [8.308, 4.539, 12.329], [10.437, 7.407, 7.538], [6.243, 10.399, 11.77], [5.292, 5.45, 6.006], [2.692, 6.386, 6.357], [2.673, 0.928, 9.563], [8.342, 5.941, 8.966], [1.54, 6.381, 14.142], [9.436, 5.517, 10.046], [0.071, 2.704, 6.699], [8.96, 0.892, 5.722], [1.972, 4.209, 9.778], [9.584, 0.825, 13.36], [0.412, 5.077, 12.2], [10.355, 10.343, 10.493], [9.948, 10.167, 6.19], [8.339, 5.241, 7.525], [8.464, 3.611, 5.507], [7.814, 1.323, 9.066], [4.773, 8.342, 12.728], [10.075, 10.442, 12.071], [5.546, 2.367, 12.331], [4.161, 2.634, 6.692], [5.199, 0.071, 7.84], [8.218, 5.172, 5.906], [0.951, 0.298, 6.187], [2.693, 2.35, 6.02], [10.4, 7.28, 5.907], [2.547, 5.174, 7.45], [3.906, 0.121, 8.819], [10.246, 8.798, 9.952], [8.208, 7.57, 8.807], [5.4, 6.366, 7.373], [3.919, 6.022, 5.323], [6.625, 0.3, 8.548], [1.715, 1.569, 8.349], [3.37, 1.772, 10.797], [4.995, 1.237, 6.714], [9.597, 8.398, 8.538], [3.162, 4.442, 8.778], [3.12, 7.67, 7.251], [1.366, 6.71, 5.506], [5.129, 6.781, 12.782], [6.196, 9.897, 14.332], [1.446, 9.829, 21.673], [1.447, 6.331, 21.677], [3.037, 2.821, 13.31], [3.617, 4.511, 17.535], [1.444, 2.828, 21.673], [6.051, 2.668, 16.239], [10.175, 6.335, 17.93], [3.303, 1.015, 17.632], [1.84, 8.07, 16.164], [2.57, 2.856, 17.795], [2.335, 6.149, 17.778], [4.589, 1.166, 16.065], [3.851, 4.581, 19.664], [4.635, 8.507, 16.037], [9.101, 4.587, 19.662], [2.597, 8.08, 21.249], [4.83, 9.936, 18.068], [9.985, 9.576, 17.851], [9.104, 8.079, 19.664], [2.221, 9.831, 17.776], [2.594, 1.079, 21.246], [6.372, 1.082, 19.86], [0.876, 6.276, 16.317], [0.011, 9.829, 20.144], [5.262, 6.331, 20.148], [3.352, 8.085, 17.558], [8.871, 7.836, 17.54], [9.098, 1.086, 19.661], [1.126, 4.581, 19.859], [9.137, 9.833, 21.612], [9.135, 2.833, 21.613], [7.046, 8.491, 16.998], [9.139, 6.331, 21.619], [7.21, 1.132, 16.594], [9.96, 7.917, 15.856], [0.62, 9.681, 16.27], [5.868, 6.912, 16.204], [6.376, 4.582, 19.858], [9.332, 6.931, 13.309], [7.77, 6.251, 16.135], [5.088, 6.334, 17.96], [3.847, 1.08, 19.663], [6.698, 6.33, 21.676], [3.888, 9.832, 21.621], [1.707, 0.953, 15.894], [3.308, 5.073, 14.43], [7.843, 1.081, 21.245], [3.849, 6.242, 15.802], [3.888, 6.328, 21.617], [7.847, 8.08, 21.247], [1.131, 8.08, 19.857], [2.594, 4.578, 21.247], [6.695, 2.833, 21.674], [6.378, 8.079, 19.859], [5.258, 2.832, 20.147], [6.697, 9.829, 21.674], [8.007, 5.29, 14.311], [1.809, 4.275, 15.651], [5.259, 9.83, 20.148], [4.439, 3.856, 15.612], [7.244, 3.683, 15.029], [0.008, 2.831, 20.144], [3.798, 5.861, 12.66], [7.845, 4.581, 21.247], [1.122, 1.08, 19.857], [1.596, 2.483, 14.741], [0.01, 6.332, 20.148], [5.259, 3.132, 18.004], [5.999, 10.115, 16.346], [3.853, 8.086, 19.666], [3.885, 2.83, 21.616], [6.894, 4.089, 11.129], [2.166, 5.158, 11.318], [4.002, 0.353, 12.989], [6.042, 6.353, 14.085], [9.226, 8.527, 14.187], [0.573, 3.131, 9.384]]}, "structure_after_r2SCAN": {"cell_angstrom": [10.5, 10.5, 27.0], "elements": "O Si O Si O O O Si Si Si Si O O O O O O O Si O O O O O O O O Si Si O O O Si Si Si Si O O O O O Si O Si Si O O Si O O O Si Si Si O O Si O O O O O O O O O O Si Si O O Si O O O O Hf O Hf O Hf O O O O O O O Hf O O O O Hf O Hf Hf Hf Hf Hf O O O O O O O O Hf Hf O O O O O O O O Hf Hf O O Hf O Hf O O Hf O Hf O Hf O O Hf O Hf O Hf Hf O Hf O O Li Li O O Li Li", "tags": "111000110111011110001100110111010010110011110001111000000001000001000001122112111111121221121221221122221211112111222112122222222112112122121122111111", "positions_angstrom": [[9.813, 2.942, 10.731], [3.787, 1.969, 12.238], [7.084, 2.084, 10.381], [8.991, 2.382, 6.426], [5.299, 9.043, 7.325], [9.316, 6.219, 5.34], [0.053, 2.054, 13.872], [5.049, 9.886, 12.863], [4.609, 7.704, 7.908], [-0.4, 5.998, 13.424], [6.742, 1.47, 11.886], [1.426, 0.123, 10.265], [9.418, 9.768, 7.688], [8.006, 1.466, 12.896], [6.868, 5.477, 9.535], [9.412, 10.271, 14.549], [4.327, 5.146, 9.649], [3.86, 3.095, 8.214], [1.38, 1.75, 6.785], [6.755, 5.609, 5.333], [9.443, 5.139, 14.707], [4.919, 7.628, 9.486], [10.026, 8.776, 5.339], [5.055, 3.831, 6.074], [5.757, 6.268, 11.552], [9.129, 0.644, 9.682], [8.08, 2.36, 7.78], [5.49, 6.185, 9.977], [9.394, 4.324, 11.309], [8.039, 4.442, 12.238], [10.437, 7.407, 7.538], [6.121, 10.47, 11.758], [5.292, 5.45, 6.006], [2.692, 6.386, 6.357], [2.65, 0.907, 9.541], [8.342, 5.941, 8.966], [1.044, 6.403, 14.046], [9.401, 5.424, 10.019], [0.071, 2.704, 6.699], [8.96, 0.892, 5.722], [1.945, 4.248, 9.753], [9.516, 0.906, 13.38], [0.117, 5.042, 12.196], [10.322, 10.367, 10.513], [9.948, 10.167, 6.19], [8.339, 5.241, 7.525], [8.464, 3.611, 5.507], [7.79, 1.34, 9.078], [4.487, 8.436, 12.413], [10.052, 10.54, 12.076], [5.412, 2.439, 12.265], [4.161, 2.634, 6.692], [5.199, 0.071, 7.84], [8.218, 5.172, 5.906], [0.951, 0.298, 6.187], [2.693, 2.35, 6.02], [10.4, 7.28, 5.907], [2.547, 5.174, 7.45], [3.906, 0.121, 8.819], [10.209, 8.811, 9.966], [8.208, 7.57, 8.807], [5.4, 6.366, 7.373], [3.919, 6.022, 5.323], [6.625, 0.3, 8.548], [1.715, 1.569, 8.349], [3.317, 1.849, 10.679], [4.995, 1.237, 6.714], [9.597, 8.398, 8.538], [3.162, 4.442, 8.778], [3.12, 7.67, 7.251], [1.366, 6.71, 5.506], [4.779, 6.879, 12.689], [5.8, 9.777, 14.259], [0.692, 9.708, 21.543], [0.693, 6.211, 21.547], [2.775, 2.934, 13.092], [2.938, 4.414, 17.302], [0.69, 2.708, 21.544], [5.334, 2.601, 16.047], [9.564, 6.239, 17.817], [2.64, 0.727, 17.53], [1.288, 7.935, 16.044], [1.9, 2.632, 17.279], [1.751, 6.046, 17.616], [3.902, 1.01, 15.895], [3.097, 4.461, 19.534], [4.035, 8.341, 15.907], [8.347, 4.466, 19.533], [1.843, 7.959, 21.119], [4.172, 9.813, 17.924], [9.34, 9.47, 17.751], [8.35, 7.958, 19.534], [1.555, 9.598, 17.818], [1.84, 0.959, 21.116], [5.618, 0.961, 19.73], [0.248, 6.179, 16.198], [-0.743, 9.709, 20.014], [4.508, 6.21, 20.018], [2.745, 7.93, 17.458], [8.256, 7.738, 17.408], [8.344, 0.965, 19.531], [0.372, 4.461, 19.729], [8.383, 9.713, 21.482], [8.381, 2.713, 21.484], [6.433, 8.435, 16.924], [8.385, 6.21, 21.489], [6.502, 1.112, 16.445], [9.361, 7.836, 15.718], [0.043, 9.526, 16.192], [5.324, 6.809, 16.134], [5.622, 4.462, 19.728], [8.863, 6.951, 13.098], [7.255, 6.185, 16.078], [4.4, 6.271, 17.854], [3.093, 0.96, 19.534], [5.944, 6.21, 21.547], [3.134, 9.711, 21.491], [1.291, 0.595, 15.839], [2.656, 4.999, 14.128], [7.089, 0.961, 21.115], [3.543, 5.833, 15.592], [3.134, 6.208, 21.487], [7.093, 7.96, 21.118], [0.377, 7.96, 19.728], [1.84, 4.458, 21.118], [5.941, 2.712, 21.545], [5.624, 7.959, 19.73], [4.504, 2.712, 20.017], [5.943, 9.709, 21.544], [7.469, 5.311, 14.201], [1.24, 4.328, 15.553], [4.505, 9.709, 20.018], [3.524, 3.452, 15.356], [6.397, 3.841, 14.878], [-0.746, 2.711, 20.014], [3.419, 6.009, 12.572], [7.091, 4.461, 21.117], [0.368, 0.96, 19.727], [1.688, 2.33, 15.061], [-0.744, 6.211, 20.018], [4.565, 3.108, 17.798], [5.384, 10.016, 16.215], [3.099, 7.966, 19.536], [3.131, 2.71, 21.486], [6.612, 4.022, 11.064], [1.781, 5.357, 11.159], [3.807, 0.464, 12.876], [5.688, 6.58, 14.009], [8.691, 8.56, 14.02], [0.574, 3.108, 9.476]]}, "run_times": ["melt and quench of 2 cells with the learned potential PET-MAD, 64 runs (150 atoms): 2,123 to 4,184 s each on 4 vCPUs (AMD EPYC, Intel Xeon).", "r²SCAN relaxation, 127 runs (150 atoms): 63 to 584 s each on 16 vCPUs (AMD EPYC, Intel Xeon).", "HSE06 single point, 4 runs (150 atoms): 293 to 664 s each on 16 vCPUs (AMD EPYC)."]}